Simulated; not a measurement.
{"formula": "BaRhAl4Si2", "space_group": "P4/mmm", "property": "relaxed structure and formation energy", "method": {"name": "r²SCAN", "program": "dft", "known_error": "On alloys and other crystals with few anions or none in our tests, it missed measured formation enthalpies by 0.05 eV per atom and volumes by 1.5% on average. Its competing phases and elements may have used one too. Put on one zero, their energies agreed within 0.13 meV per atom in nine of ten, but about one magnetic run in fifty ended in another state."}, "notes": ["A learned potential took the relaxation's first steps, and DFT finished it. No distortion of lower symmetry was looked for, except any that an order of spins or orbitals brings, so the crystal may be unstable against one.", "The hull is built from a list of measured and predicted phases of these elements, in the same method. Most of those were relaxed by a learned potential and then loosely by DFT, which in a few left the potential's cell as it was.", "In our tests the cohesive energies of 22 transition metals missed by 0.4 eV per atom on average, and a compound carries its elements' errors in proportion.", "The states at the Fermi level are averaged over about 0.1 eV.", "The formation energy is relative to bcc Ba, fcc Rh, fcc Al and diamond Si.", "Our list of phases has no other structure of this formula, so none was compared."], "structure": {"cell": {"a": 4.29, "c": 8.29}, "sites": [["Ba", "1a", 0, 0, 0], ["Rh", "1b", 0, 0, 0.5], ["Al", "4i", 0, 0.5, 0.3366], ["Si", "2h", 0.5, 0.5, 0.1487]], "relaxed_in": "r²SCAN", "before_relaxation": {"source": "a guess, made by putting other elements into another crystal's structure, and relaxing or resizing it with learned potentials", "space_group": "P4/mmm", "cell": {"a": 4.302, "c": 8.209}, "sites": [["Ba", "1a", 0, 0, 0], ["Rh", "1b", 0, 0, 0.5], ["Al", "4i", 0, 0.5, 0.3354], ["Si", "2h", 0.5, 0.5, 0.1465]]}}, "values": {"formation_energy_eV_per_atom": -0.563, "energy_above_hull_meV_per_atom": 2, "cohesive_energy_eV_per_atom": 4.46, "band_gap_eV": 0.0, "states_at_fermi_level_per_eV_per_atom": 0.24, "unenhanced_sommerfeld_coefficient_mJ_per_K2_per_mol_of_atoms": 0.56, "density_g_per_cm3": 4.4, "volume_Å3_per_atom": 19.07, "magnetic_order": "none", "dimensions_of_bonding": 3, "is_polar": false, "nearest_neighbours_Å": {"Si–Si": 2.47, "Rh–Al": 2.54, "Ba–Si": 3.27}, "neighbours": {"Ba": "8 Si at 3.27 Å and 8 Al at 3.52 Å", "Rh": "8 Al at 2.54 Å [cube]", "Al": "2 Rh at 2.54 Å, 2 Si at 2.65 Å, 5 Al (1 at 2.71 and 4 at 3.03 Å) and 2 Ba at 3.52 Å", "Si": "1 Si at 2.47 Å, 4 Al at 2.65 Å and 4 Ba at 3.27 Å"}, "lowest_mixture_of_other_formulas": [{"formula": "BaAl2Si2", "space_group": "Pnma", "share_of_atoms": 0.469, "formation_energy_eV_per_atom": -0.369, "structure_is_from": "the Materials Project"}, {"formula": "Rh2Al5", "space_group": "P6_3/mmc", "share_of_atoms": 0.438, "formation_energy_eV_per_atom": -0.797, "structure_is_from": "the Materials Project"}, {"formula": "BaSi2", "space_group": "Pnma", "share_of_atoms": 0.094, "formation_energy_eV_per_atom": -0.456, "structure_is_from": "the Materials Project"}], "energy_above_that_mixture_meV_per_atom": 2}, "notes_on_the_results": {"notes": ["The relaxed crystal is itself among the listed phases, one built by analogy with a form of CeRhAl₄Si₂.", "No moments survive from a start with parallel spins."]}, "run_times": {"relaxation_and_ground_state": ["The learned potential PET-MAD, first guess at the structure, which DFT may not use (8 atoms): 10 s on 4 vCPUs (AMD EPYC).", "r²SCAN single point, 4 runs (8 atoms): from 7 s (192 k-points, light settings) to 14 s (576 k-points) on 4 vCPUs (AMD EPYC), summing to 40 s.", "r²SCAN relaxation (8 atoms, 294 k-points, 7 steps): 16 s on 4 vCPUs (AMD EPYC).", "r²SCAN relaxation (8 atoms, 576 k-points, 4 steps): 10 s on 16 vCPUs (AMD EPYC).", "r²SCAN single point with band energies (8 atoms, 294 k-points, bands at 158 k-points): 13 s on 4 vCPUs (AMD EPYC).", "Together these used 7.9 vCPU-minutes."]}}